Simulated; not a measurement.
{"material": "amorphous Er₀.₅Si₀.₅O₁.₂₇N₀.₃₂ on monolayer MoS₂", "family": "amorphous insulators on monolayer channels", "design": {"channel": "MoS2", "host": "Er", "guest": "Si", "share": 0.5, "nitrogen": 0.2}, "what": "one periodic stack of amorphous Er₀.₅Si₀.₅O₁.₂₇N₀.₃₂ and monolayer MoS₂, with two interfaces", "formula": "Er23Mo12H8N15O62S24Si23", "method": "A stack is periodic, with one perfect trigonal prismatic sheet of 12 formula units between the two faces of a film of the insulator. The film was melted and quenched alone by the learned potential PET-MAD, with every mass set to 25 u, and four hydrogens on each face, which extra anions balance (two H₂O in an oxide). Restraints kept it within 21 Å, the anions apart, and each hydrogen on an anion near its face. That potential, with D3's dispersion, laid the sheet on the film and set the stack's height. Then r²SCAN+rVV10 relaxed its atoms for up to about eight steps at Γ, and r²SCAN at one other k-point lined up the sheet and the film's middle by the potentials at their atoms. The insulator's edges are medians over 6 cells of the glass alone, which PET-MAD quenched and r²SCAN relaxed. They are from PBE0 with 1/ε∞ of exact exchange, in one snapshot of PET-MAD's zero-point and 300 K vibrations. The sheet is cut from the 2H crystal, as r²SCAN+rVV10 relaxes that. Its edges are the free sheet's in HSE06, each moved as spin–orbit coupling moves r²SCAN's. The code is our DFT code, but for the crystal, the spin–orbit shifts and the glass's ε∞, which are VASP's.", "check_against_measurements": {"summary": "This method failed its check, against 20 barriers for holes by photoemission on MoS₂ and WS₂ of one or more layers. A change of insulator was 1.31 eV off (root mean square), where 0.5 was allowed and predicting no change gives 1.28. The values were 1.0 eV off, and the worst, one each of TiO₂ and ZnO, 2.5 eV. Three changes of channel on silica were 0.95 eV off, against 0.57. Six conduction edges by internal photoemission were from 0.4 eV too low to 1.4 eV too high. These figures are from before hydrogen was tethered to the anions in the melt. The channel's gap, which the barrier for electrons subtracts, is unchecked, as are the density, the permittivity and the bonds.", "properties": {}}, "known_limit": "Where our DFT code holds a lanthanide's 4f shell in the core, it uses pslibrary's PAW files with an added f projector. That projector was set by agreement with VASP, so a repeat in VASP isn't wholly independent.", "caveats": ["The barriers rest on the dipoles of the film's faces, which the potential and the assumed amount of hydrogen set, and the standard errors leave that out. The potential feels no long-range field, and nothing keeps a film unpolarised. So a stack's barriers are for the film's middle, between faces whose own can differ by 2 eV. An insulator that is grown on a sheet may meet it quite differently, and its screening of the sheet's gap isn't included.", "A stack has a gap if r²SCAN gives it over 0.3 eV at its one k-point. The others are averaged in, and the mean is unsound if they are the majority.", "The learned potential treated Er as Y. DFT has Er with its 4f shell in the core, so the edges leave out any 4f levels.", "By our own rule, a cell is partly crystallised if its cations' strongest Bragg peak is over half a perfect crystal's. Glassy ones have 0.15 to 0.4 of it, and some lie between.", "The hybrid's gaps of these glasses can miss those of real films by about 2 eV either way. Silica's is 9.9 eV against a measured 8.9 (Afanas'ev and Stesmans, 2000).", "The quick quench leaves defects in some films, such as molecules of water, or silicon with under four anions."], "against_photoemission": "This very pair wasn't compared. In the check's SiO₂ on monolayer MoS₂, the insulator's conduction edge over the channel's valence edge is 1.41 eV above one group's measured value. In the check's SiO₂ on multilayer MoS₂, the insulator's conduction edge over the channel's valence edge is 0.97 eV above one group's measured value. Nitrogen moves the valence edge, and this design may miss by another amount.", "this_stack": {"electron_barrier_ev": 2.485, "hole_barrier_ev": 1.099, "r2scan_gap_at_one_k_point_ev": 1.465}, "mean_of_all_stacks": {"electron_barrier_ev": 2.751, "hole_barrier_ev": 0.829, "percent_with_a_gap": 93.75}, "partly_crystallised": false, "strongest_bragg_peak_of_the_cations": 0.228, "closest_pair_across_without_hydrogen": {"atoms": "S–O", "angstrom": 2.85}, "hydrogens_on_no_anion": 0, "oxygens_with_two_or_more_hydrogens": 1, "silicons_with_under_four_anions": 0, "quench_ps": 14.7, "structure_from_learned_potential": {"lattice_angstrom": [[11.0, 0.0, 0.0], [-5.5, 9.526, 0.0], [0.0, 0.0, 25.107]], "sites_fractional": [["Mo", 0.1733, 0.6761, 0.0573], ["S", 0.8397, 0.3438, 0.9945], ["S", 0.8358, 0.3425, 0.1155], ["Mo", 0.3395, 0.0092, 0.0562], ["S", 0.0078, 0.6788, 0.9955], ["S", 0.0053, 0.6766, 0.1186], ["Mo", 0.1726, 0.1751, 0.0563], ["S", 0.8401, 0.8428, 0.994], ["S", 0.8391, 0.8439, 0.118], ["Mo", 0.3409, 0.5095, 0.0578], ["S", 0.0075, 0.1765, 0.994], ["S", 0.0061, 0.1747, 0.1178], ["Mo", 0.5071, 0.8429, 0.0559], ["S", 0.1762, 0.51, 0.9963], ["S", 0.1716, 0.5077, 0.1193], ["Mo", 0.5061, 0.3424, 0.0563], ["S", 0.1724, 0.0089, 0.9944], ["S", 0.173, 0.0096, 0.1184], ["Mo", 0.6734, 0.6771, 0.0561], ["S", 0.3387, 0.343, 0.9951], ["S", 0.3391, 0.341, 0.1189], ["Mo", 0.8404, 0.0095, 0.0555], ["S", 0.5056, 0.6748, 0.9947], ["S", 0.5088, 0.6785, 0.1186], ["Mo", 0.671, 0.1748, 0.0548], ["S", 0.3388, 0.8412, 0.9949], ["S", 0.3411, 0.8437, 0.1186], ["Mo", 0.839, 0.5114, 0.0559], ["S", 0.5048, 0.1761, 0.9937], ["S", 0.5069, 0.1758, 0.1177], ["Mo", 0.0059, 0.8437, 0.0566], ["S", 0.6724, 0.51, 0.9941], ["S", 0.6726, 0.5106, 0.1181], ["Mo", 0.0065, 0.3418, 0.0562], ["S", 0.6737, 0.0088, 0.9929], ["S", 0.6742, 0.011, 0.1171], ["O", 0.6133, 0.2843, 0.5283], ["N", 0.5037, 0.0965, 0.6719], ["O", 0.353, 0.5852, 0.231], ["O", 0.5404, 0.0435, 0.443], ["O", 0.2819, 0.0459, 0.8481], ["Er", 0.7451, 0.5046, 0.5488], ["O", 0.8552, 0.2647, 0.8662], ["Er", 0.5141, 0.0035, 0.3547], ["O", 0.5801, 0.6068, 0.2925], ["O", 0.2561, 0.5529, 0.8467], ["O", 0.0617, 0.6847, 0.4072], ["Er", 0.2103, 0.6, 0.364], ["O", 0.9411, 0.1774, 0.3062], ["Si", 0.7524, 0.8532, 0.7741], ["O", 0.2278, 0.9649, 0.4297], ["Si", 0.633, 0.7988, 0.6587], ["Er", 0.1479, 0.7415, 0.7396], ["Er", 0.602, 0.2733, 0.439], ["N", 0.3182, 0.4928, 0.329], ["Er", 0.5258, 0.9676, 0.7426], ["N", 0.2148, 0.5014, 0.6314], ["Si", 0.3059, 0.1336, 0.4135], ["O", 0.7704, 0.2098, 0.6359], ["Si", 0.8945, 0.3044, 0.4252], ["Si", 0.8715, 0.809, 0.4971], ["O", 0.0619, 0.4133, 0.4146], ["O", 0.6665, 0.5043, 0.4294], ["Si", 0.3558, 0.6024, 0.4854], ["N", 0.345, 0.2362, 0.6472], ["O", 0.9821, 0.2912, 0.7581], ["Si", 0.6136, 0.0752, 0.6325], ["O", 0.0369, 0.5198, 0.9028], ["Er", 0.9904, 0.9198, 0.6966], ["O", 0.6515, 0.7078, 0.391], ["O", 0.9453, 0.4704, 0.7], ["O", 0.6912, 0.7832, 0.6009], ["O", 0.6736, 0.148, 0.7849], ["O", 0.3218, 0.7066, 0.4512], ["Si", 0.4324, 0.626, 0.2872], ["O", 0.9541, 0.1712, 0.5861], ["O", 0.3349, 0.8948, 0.7851], ["O", 0.2216, 0.7768, 0.8744], ["O", 0.9791, 0.712, 0.6732], ["O", 0.7683, 0.4956, 0.3095], ["O", 0.8414, 0.393, 0.4615], ["O", 0.2925, 0.8373, 0.3538], ["O", 0.2983, 0.4138, 0.7161], ["Er", 0.8398, 0.3335, 0.2956], ["N", 0.6877, 0.6961, 0.5028], ["Er", 0.1333, 0.844, 0.5918], ["O", 0.8797, 0.019, 0.7839], ["N", 0.4995, 0.6434, 0.6727], ["O", 0.7146, 0.4624, 0.8303], ["O", 0.2219, 0.9399, 0.6724], ["Er", 0.0451, 0.0546, 0.3233], ["O", 0.6272, 0.1325, 0.2825], ["O", 0.7769, 0.2456, 0.3786], ["O", 0.2115, 0.7022, 0.5598], ["O", 0.9057, 0.1943, 0.466], ["O", 0.2148, 0.2214, 0.2769], ["O", 0.9095, 0.8191, 0.4359], ["Si", 0.6098, 0.6101, 0.4443], ["Si", 0.697, 0.5642, 0.7881], ["Er", 0.3917, 0.2354, 0.5555], ["N", 0.2009, 0.4771, 0.5139], ["Er", 0.1546, 0.3916, 0.2554], ["O", 0.4855, 0.9885, 0.8754], ["Si", 0.1511, 0.6118, 0.8555], ["Si", 0.5783, 0.6528, 0.5606], ["N", 0.5237, 0.7972, 0.3161], ["O", 0.0702, 0.8693, 0.341], ["Er", 0.4019, 0.3445, 0.3205], ["O", 0.7524, 0.5184, 0.7312], ["Er", 0.9928, 0.311, 0.6631], ["Er", 0.6942, 0.0502, 0.8543], ["Si", 0.2494, 0.244, 0.7009], ["Er", 0.0539, 0.5742, 0.491], ["N", 0.5353, 0.4878, 0.5772], ["Si", 0.1662, 0.8443, 0.3835], ["Si", 0.3573, 0.1018, 0.6818], ["N", 0.0707, 0.1561, 0.7019], ["O", 0.4724, 0.3875, 0.8722], ["Si", 0.3267, 0.5687, 0.684], ["Si", 0.3343, 0.9293, 0.849], ["O", 0.6066, 0.933, 0.662], ["Er", 0.8618, 0.6861, 0.3688], ["O", 0.3122, 0.9999, 0.551], ["Si", 0.2122, 0.0775, 0.7954], ["O", 0.1637, 0.1749, 0.5372], ["Si", 0.6529, 0.7601, 0.3286], ["O", 0.3735, 0.2333, 0.4657], ["O", 0.2946, 0.6706, 0.7199], ["O", 0.9149, 0.962, 0.5208], ["O", 0.0984, 0.9243, 0.7698], ["Si", 0.0148, 0.072, 0.5671], ["Er", 0.428, 0.9146, 0.511], ["O", 0.052, 0.5898, 0.8034], ["N", 0.7877, 0.7361, 0.7956], ["Er", 0.8416, 0.3731, 0.7913], ["Si", 0.2579, 0.5796, 0.5725], ["Er", 0.3352, 0.4272, 0.8135], ["Si", 0.861, 0.5463, 0.6815], ["N", 0.3245, 0.1665, 0.7416], ["N", 0.4382, 0.6816, 0.5454], ["O", 0.7589, 0.8494, 0.7043], ["O", 0.9228, 0.4545, 0.5588], ["O", 0.6183, 0.8661, 0.7928], ["O", 0.03, 0.9713, 0.6104], ["N", 0.435, 0.1819, 0.3681], ["Si", 0.0219, 0.1703, 0.7682], ["Er", 0.5442, 0.4618, 0.6715], ["O", 0.7476, 0.4918, 0.6346], ["Er", 0.1385, 0.2738, 0.4664], ["O", 0.5333, 0.5004, 0.7702], ["O", 0.0594, 0.4914, 0.303], ["O", 0.5942, 0.0342, 0.5695], ["O", 0.82, 0.8478, 0.3183], ["O", 0.9308, 0.2982, 0.222], ["O", 0.9468, 0.7284, 0.529], ["N", 0.1558, 0.1965, 0.8093], ["O", 0.4379, 0.5371, 0.4519], ["Er", 0.8034, 0.2309, 0.5436], ["O", 0.1816, 0.17, 0.3937], ["H", 0.8861, 0.1332, 0.2745], ["H", 0.6072, 0.0809, 0.2497], ["H", 0.9038, 0.3038, 0.186], ["H", 0.7333, 0.5276, 0.2806], ["H", 0.975, 0.555, 0.9112], ["H", 0.5696, 0.4064, 0.8597], ["H", 0.925, 0.3318, 0.8905], ["H", 0.4449, 0.3292, 0.9035]]}, "structure_after_r2scan": {"lattice_angstrom": [[11.0, 0.0, 0.0], [-5.5, 9.526, 0.0], [0.0, 0.0, 25.107]], "sites_fractional": [["Mo", 0.1853, 0.7177, 0.0521], ["S", 0.8507, 0.3836, 0.9901], ["S", 0.8512, 0.3858, 0.1128], ["Mo", 0.3517, 0.0511, 0.0516], ["S", 0.0197, 0.7187, 0.9893], ["S", 0.0181, 0.7184, 0.1137], ["Mo", 0.1859, 0.2182, 0.0514], ["S", 0.852, 0.8849, 0.989], ["S", 0.8523, 0.8852, 0.1134], ["Mo", 0.3529, 0.5518, 0.0528], ["S", 0.0196, 0.2191, 0.989], ["S", 0.0198, 0.2179, 0.1135], ["Mo", 0.5186, 0.8845, 0.0515], ["S", 0.1883, 0.552, 0.9906], ["S", 0.1848, 0.5509, 0.1147], ["Mo", 0.5188, 0.3846, 0.0515], ["S", 0.1857, 0.0515, 0.9889], ["S", 0.1851, 0.0512, 0.1136], ["Mo", 0.6851, 0.7183, 0.0514], ["S", 0.3525, 0.3862, 0.9897], ["S", 0.3524, 0.3839, 0.1142], ["Mo", 0.8527, 0.0518, 0.0513], ["S", 0.5177, 0.7175, 0.9894], ["S", 0.5199, 0.7193, 0.1143], ["Mo", 0.6842, 0.2172, 0.0514], ["S", 0.3514, 0.884, 0.9898], ["S", 0.3524, 0.8848, 0.114], ["Mo", 0.8518, 0.5524, 0.0512], ["S", 0.5177, 0.2174, 0.989], ["S", 0.5185, 0.2177, 0.1137], ["Mo", 0.0189, 0.885, 0.0513], ["S", 0.6846, 0.5514, 0.9888], ["S", 0.6852, 0.5518, 0.1136], ["Mo", 0.0195, 0.3851, 0.0517], ["S", 0.6856, 0.0509, 0.9888], ["S", 0.6856, 0.0513, 0.1135], ["O", 0.6124, 0.2722, 0.5299], ["N", 0.5001, 0.0752, 0.6722], ["O", 0.3313, 0.5529, 0.2375], ["O", 0.5348, 0.0329, 0.4452], ["O", 0.2905, 0.0408, 0.8466], ["Er", 0.7446, 0.4925, 0.5479], ["O", 0.8551, 0.2551, 0.8625], ["Er", 0.5002, 0.9895, 0.3596], ["O", 0.5626, 0.5815, 0.2985], ["O", 0.2478, 0.5358, 0.8482], ["O", 0.0536, 0.6751, 0.4116], ["Er", 0.2043, 0.5933, 0.3689], ["O", 0.9335, 0.1683, 0.3153], ["Si", 0.7574, 0.8414, 0.7752], ["O", 0.2211, 0.9564, 0.433], ["Si", 0.6395, 0.7871, 0.6604], ["Er", 0.1505, 0.7361, 0.7381], ["Er", 0.6014, 0.2633, 0.4412], ["N", 0.2995, 0.4727, 0.3367], ["Er", 0.524, 0.9481, 0.7412], ["N", 0.2144, 0.4914, 0.6343], ["Si", 0.305, 0.1244, 0.4162], ["O", 0.7705, 0.1999, 0.6362], ["Si", 0.8947, 0.3043, 0.4294], ["Si", 0.87, 0.7999, 0.499], ["O", 0.0623, 0.4159, 0.4211], ["O", 0.6626, 0.4909, 0.4324], ["Si", 0.3549, 0.5959, 0.4886], ["N", 0.3499, 0.228, 0.6472], ["O", 0.9843, 0.2815, 0.7564], ["Si", 0.6156, 0.0622, 0.6333], ["O", 0.0231, 0.5194, 0.8988], ["Er", 0.9978, 0.9136, 0.6949], ["O", 0.6463, 0.6944, 0.3944], ["O", 0.9308, 0.4524, 0.7007], ["O", 0.6953, 0.7692, 0.6025], ["O", 0.6746, 0.1344, 0.7803], ["O", 0.3216, 0.7004, 0.4539], ["Si", 0.4143, 0.6007, 0.2932], ["O", 0.9569, 0.1661, 0.5872], ["O", 0.3356, 0.8883, 0.7819], ["O", 0.2258, 0.7687, 0.8712], ["O", 0.9827, 0.7027, 0.6731], ["O", 0.7657, 0.4899, 0.314], ["O", 0.8388, 0.3889, 0.4667], ["O", 0.2825, 0.8261, 0.3573], ["O", 0.3008, 0.4054, 0.7181], ["Er", 0.8308, 0.3307, 0.301], ["N", 0.687, 0.6845, 0.5046], ["Er", 0.1341, 0.8373, 0.592], ["O", 0.8815, 0.0103, 0.7841], ["N", 0.5026, 0.6323, 0.6736], ["O", 0.7211, 0.4459, 0.8251], ["O", 0.2197, 0.9309, 0.6716], ["Er", 0.0313, 0.0404, 0.3296], ["O", 0.6379, 0.1105, 0.2916], ["O", 0.7764, 0.2475, 0.3833], ["O", 0.2103, 0.6947, 0.5632], ["O", 0.9078, 0.1929, 0.4692], ["O", 0.1934, 0.2024, 0.2827], ["O", 0.906, 0.8128, 0.4374], ["Si", 0.6052, 0.5959, 0.4472], ["Si", 0.6976, 0.5549, 0.789], ["Er", 0.3924, 0.2262, 0.5557], ["N", 0.1998, 0.4715, 0.517], ["Er", 0.1331, 0.371, 0.266], ["O", 0.4923, 0.9789, 0.8706], ["Si", 0.1474, 0.6021, 0.8531], ["Si", 0.578, 0.6414, 0.5622], ["N", 0.5059, 0.7724, 0.32], ["O", 0.0609, 0.8591, 0.3447], ["Er", 0.3761, 0.3227, 0.3268], ["O", 0.7436, 0.5207, 0.727], ["Er", 0.9923, 0.3027, 0.6635], ["Er", 0.6994, 0.0426, 0.8485], ["Si", 0.2527, 0.236, 0.7007], ["Er", 0.0532, 0.5656, 0.4951], ["N", 0.5341, 0.4749, 0.5772], ["Si", 0.1566, 0.8337, 0.3874], ["Si", 0.359, 0.0911, 0.6815], ["N", 0.0733, 0.1469, 0.7009], ["O", 0.4449, 0.3248, 0.8648], ["Si", 0.3302, 0.5614, 0.6859], ["Si", 0.3396, 0.92, 0.846], ["O", 0.6165, 0.9236, 0.6632], ["Er", 0.855, 0.6782, 0.3717], ["O", 0.313, 0.9923, 0.5524], ["Si", 0.2133, 0.0676, 0.794], ["O", 0.1641, 0.1688, 0.536], ["Si", 0.6387, 0.7405, 0.3318], ["O", 0.3788, 0.2249, 0.4675], ["O", 0.3029, 0.6712, 0.7196], ["O", 0.9122, 0.9531, 0.5225], ["O", 0.1004, 0.9134, 0.7691], ["Si", 0.0163, 0.066, 0.5673], ["Er", 0.4279, 0.9079, 0.5138], ["O", 0.0552, 0.5812, 0.7992], ["N", 0.79, 0.7259, 0.8009], ["Er", 0.8413, 0.3596, 0.7876], ["Si", 0.2582, 0.5726, 0.5757], ["Er", 0.3318, 0.4151, 0.8133], ["Si", 0.8575, 0.5387, 0.6806], ["N", 0.326, 0.1558, 0.7411], ["N", 0.439, 0.6741, 0.5484], ["O", 0.767, 0.8343, 0.7052], ["O", 0.9234, 0.4448, 0.5618], ["O", 0.6214, 0.8555, 0.7908], ["O", 0.0346, 0.9657, 0.6101], ["N", 0.4315, 0.1687, 0.3697], ["Si", 0.0235, 0.1602, 0.7669], ["Er", 0.5457, 0.4523, 0.6683], ["O", 0.7477, 0.4847, 0.6324], ["Er", 0.1382, 0.2739, 0.4686], ["O", 0.5318, 0.495, 0.7764], ["O", 0.0467, 0.4786, 0.3118], ["O", 0.5963, 0.023, 0.57], ["O", 0.8068, 0.8324, 0.3211], ["O", 0.9212, 0.3008, 0.2267], ["O", 0.9465, 0.7196, 0.5304], ["N", 0.1573, 0.1854, 0.8078], ["O", 0.4336, 0.5253, 0.4557], ["Er", 0.8037, 0.2237, 0.5462], ["O", 0.1843, 0.1671, 0.3958], ["H", 0.8396, 0.1058, 0.3019], ["H", 0.6161, 0.0609, 0.2582], ["H", 0.9024, 0.3238, 0.1918], ["H", 0.7076, 0.5096, 0.2906], ["H", 0.9488, 0.5416, 0.8946], ["H", 0.5443, 0.3607, 0.8536], ["H", 0.9192, 0.3254, 0.8873], ["H", 0.3972, 0.2216, 0.8655]]}, "definitions": "The barrier for holes is the channel's valence edge less the insulator's, and that for electrons is the insulator's conduction edge less the channel's. By our own rule, the glass's valence edge passes over one filled level for every 20 anions, which in oxides usually puts it 0.2 to 0.7 eV under the highest, and with nitrogen can put it further. Its conduction edge passes over up to as many empty levels that are spread over fewer than ten atoms.", "run_times": ["r²SCAN and HSE06 on the channel in our DFT code, 2 runs (3 to 12 atoms): 8 to 30 s each on 16 vCPUs (AMD EPYC, Intel Xeon).", "melt, quench and vibrations of the glass with PET-MAD, 6 runs (109 atoms): 1,514 to 2,383 s each on 4 vCPUs (AMD EPYC).", "r²SCAN relaxation of the glass in our DFT code, 6 runs (109 atoms): 130 to 353 s each on 16 vCPUs (AMD EPYC).", "levels of the glass in our DFT code, once with HSE06 and twice with dielectric-dependent PBE0, 6 runs (109 atoms): 195 to 494 s each on 16 vCPUs (AMD EPYC).", "melt and quench of the film with PET-MAD, 16 runs (131 atoms): 1,074 to 2,327 s each on 4 vCPUs (AMD EPYC, Intel Xeon).", "relaxation of the sheet on the film with PET-MAD and D3, 16 runs (167 atoms): 267 to 628 s each on 4 vCPUs (AMD EPYC, Intel Xeon).", "r²SCAN+rVV10 relaxation of the stack in our DFT code, 16 runs (167 atoms): 68 to 155 s each on 16 vCPUs (AMD EPYC, Intel Xeon)."]}